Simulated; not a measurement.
{"formula": "SrSnO3", "space_group": "Imma", "property": "orbital make-up of the electronic states", "method": {"name": "r²SCAN, with Löwdin's projections of the states", "program": "our DFT code", "known_error": "In our tests on 61 crystals, our DFT code and VASP agreed within 0.05 eV on a centre and 1 point on a share nine times in ten, but another choice of orbitals often changes a share by 10 to 60% of itself, and typically moves a centre by 0.1 eV, or by 0.3 for an early metal's d and 0.7 for a metal's p."}, "notes": ["Our DFT code projects the states on free atoms' orbitals, made orthogonal by Löwdin's method, and our own script averages over energy, so counts and shares are approximate.", "A shell's centre is the mean energy of the middle 80% of its filled states, over all its element's atoms, and its marks are the means around their 10% and 90% points. Its count includes its share of the bonds, so a formally empty shell has one too.", "What a shell has below the lowest energy that is counted, as in the 2s bands of N, O and F, is left out, so its count can be short.", "Energies are from the valence-band top, and states are counted down to −12 eV, or −17 for Sn 5s. A shell may have gaps between its marks, so its centre is a mean and needn't be a level. Weight in a distant band can pull a mark far out, and the centre too.", "The shares of the highest filled and the lowest empty state are means over any states that are degenerate with them. Those within 0.3 eV can differ, since a flatter band nearby can outweigh that state.", "The rest of the states lies in shells that aren't named, such as most elements' outer s, or in no orbital, as between the atoms. Most metals' empty p shells aren't projected on, so their neighbours' counts and shares take in part of that weight.", "The empty d shell of Sr is projected on for the shares, and not for the counts.", "The d shell of Sr is wide enough to take in part of the neighbours' states, so its weight in the filled states can be too high.", "These states are calculated without spin–orbit coupling, which would split Sn 5p.", "The remaining notes are on the crystal's structure and ground state.", "The gap in r²SCAN is typically 20 to 30% too narrow, by our tests."], "values": {"filled_shells": {"Sn 5s": {"electrons_per_atom": 0.6, "centre_eV": -6.54, "lower_mark_eV": -9.5, "upper_mark_eV": -4.1}, "Sn 5p": {"electrons_per_atom": 0.9, "centre_eV": -3.66, "lower_mark_eV": -5.6, "upper_mark_eV": -1.9}, "O 2p": {"electrons_per_atom": 5.2, "centre_eV": -1.69, "lower_mark_eV": -4.7, "upper_mark_eV": -0.5}}, "shares_within_0.3_eV_of_the_valence_band_top_percent": {"O 2p": 96, "Sr 4d": 2, "the rest": 2}, "shares_within_0.3_eV_of_the_conduction_band_bottom_percent": {"Sn 5s": 47, "O 2p": 18, "Sr 4d": 1, "Sn 5p": 1, "the rest": 33}, "shares_of_the_highest_filled_state_percent": {"O 2p": 97, "Sr 4d": 2, "the rest": 1}, "shares_of_the_lowest_empty_state_percent": {"Sn 5s": 47, "O 2p": 17, "Sr 4d": 1, "the rest": 35}}, "structure": {"cell": {"a": 5.717, "b": 8.05, "c": 5.763}, "sites": [["Sr", "4e", 0, 0.25, 0.4927], ["Sn", "4a", 0, 0, 0], ["O", "4e", 0, 0.25, 0.9267], ["O", "8g", 0.25, 0.0402, 0.25]], "relaxed_in": "r²SCAN", "starting_structure": "a calculated one from the Materials Project"}, "ground_state": {"method": "r²SCAN", "program": "our DFT code", "energy_above_hull_meV_per_atom": 0, "magnetic_order": "none"}, "run_times": {"this_property": ["Our DFT code, r²SCAN single point with density of states, 2 runs (10 atoms, 6×6×6 k-mesh, 14×14×14 k-mesh for the density of states): 12 to 21 s each on 16 vCPUs (AMD EPYC).", "Of these, the runs added for the analysis of the shells used 5.6 vCPU-minutes.", "Of these, the runs added for the analysis of the band edges used 3.2 vCPU-minutes."]}}